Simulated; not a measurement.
{"formula": "K2CdFeO4", "space_group": "I-4", "property": "band gap", "method": {"name": "HSE06, without phonons or spin–orbit coupling", "program": "dft", "known_error": "In our tests on 44 magnetic insulators of 3d metals, HSE06 missed the measured gap, mostly an edge of absorption, by 0.7 eV on average, and was usually too wide."}, "notes": ["Whether the gap is direct is judged in the zone of the magnetic cell, which is 4 times as large as the crystal's primitive cell and folds its bands.", "Excitations within a partly filled d shell can absorb light far below this gap.", "The remaining notes are on the crystal's structure and ground state.", "r²SCAN+U can choose the wrong magnetic order, or give one to a crystal that really has none."], "values": {"band_gap_eV": 2.62, "gap_type": "direct", "least_direct_gap_eV": 2.62, "sizes_of_the_largest_moments_within_atomic_spheres_μB": {"Fe": 3.06, "O": 0.11}}, "structure": {"cell": {"a": 5.983, "c": 7.182}, "sites": [["K", "2a", 0, 0, 0], ["K", "2c", 0, 0.5, 0.25], ["Cd", "2b", 0, 0, 0.5], ["Fe", "2d", 0, 0.5, 0.75], ["O", "8g", 0.1575, 0.275, 0.6485]], "relaxed_in": "r²SCAN+U (U = 2.5 eV on Fe)", "starting_structure": "a calculated one from the Alexandria database"}, "ground_state": {"method": "r²SCAN+U", "program": "dft", "energy_above_hull_meV_per_atom": 51, "band_gap_eV": 1.38, "magnetic_order": "antiferromagnetic"}, "run_times": {"this_property": ["HSE06 single point with band energies (32 atoms, 16 k-points, bands at 2 k-points, spin-polarised): 2.4 min on 32 vCPUs (Intel Xeon)."]}}